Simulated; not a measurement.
{"material": "P6₃/mmc V₂AlC(0001) on P4₂/mnm RuO₂(101)", "family": "joints between two conductors", "design": {"substrate": "RuO2", "film": "V2AlC", "fit": 1}, "method": "One abrupt interface between two stoichiometric slabs in vacuum, at 0 K, with the film strained to the substrate. Indices are on the axes of each space group's standard setting. Each crystal was relaxed beforehand in r²SCAN+rVV10 in VASP. The learned potential PET-MAD ranked its faces and endings, and with D3 chose the arrangement, and but for magnetic metals and some other magnets set the film's thinning and inner displacements and each slab's far face, which DFT holds as they are. r²SCAN+rVV10 in our DFT code (PAW, 480 eV, dipole correction) relaxed up to 6 Å on each side of the interface, and the same atoms of each slab alone, for up to three pairs of endings. The values are those of the pair with the highest work of separation less the cost of its two cuts, which is the potential's less what the bare slabs gain in DFT.", "check_against_measurements": {"summary": "The works were compared with published values for 30 pairs. The 6 pairs of solid elements, whose values rest on estimated surface energies, were 0.27 J/m² off (root mean square), but the 24 of a metal on a carbide, nitride or boride, mostly measured as liquid drops and then raised by 28% (the median by which the solid metals' calculated surface energies exceed their liquids' measured surface tensions), were 1.3 J/m² too high on average, and their differences hardly beat predicting none (1.15 against 1.26 J/m²). The work functions of 41 faces, nearly all of elements, were 0.31 eV off, and 0.11 eV too low on average. Works between other compounds, and the distance, are unchecked. About a fifth of the library was added after this comparison: most of its magnets, ordered alloys and semimetals, every crystal of over 24 atoms, and those with Pr, Nd or a noble gas.", "properties": {"work of separation": {"bar": "missed, with an error in a change of 1.18 J/m², against a bar of 0.45 and 1.44 for predicting no change", "least_change_taken_as_resolved": "1.45 J/m²"}, "contact potential": {"bar": "missed, with an error in a change of 0.41 eV, against a bar of 0.30 and 0.82 for predicting no change", "least_change_taken_as_resolved": "0.45 eV"}}}, "warnings": ["Nothing tests how far the two crystals would react in time, or whether this interface could be grown. Other faces, endings or oxygen contents can give very different values."], "substrate": {"formula": "RuO2", "space_group": "P4_2/mnm", "lattice_lengths_A": [4.469, 4.469, 3.11], "face": "(101)", "cells_in_the_ending": 1, "outer_planes_before_relaxing": "O₂, Ru₂ at 0.8 Å, O₂ at 1.6 Å, O₂ at 2.6 Å", "on_the_relaxed_bare_face": "each element's outermost atom lies at a depth of 0.0 Å for O and 0.7 Å for Ru", "bare_work_function_eV": 5.34}, "film": {"formula": "V2AlC", "space_group": "P6_3/mmc", "lattice_lengths_A": [2.88, 2.88, 13.097], "face": "(0001)", "cells_in_the_ending": 1, "outer_planes_before_relaxing": "V, C at 1.1 Å, V at 2.3 Å", "on_the_relaxed_bare_face": "each element's outermost atom lies at a depth of 0.0 Å for V, 1.0 Å for C and 4.3 Å for Al", "note": "The lattice lengths are the unstrained crystal's, and the bare levels the strained film's.", "bare_work_function_eV": 4.8}, "fit": "13 cells of V₂AlC(0001) on 4 of RuO₂(101), with [2-750] along [1-2-1], in 97.3 Å² and 224 atoms; the film is strained by +4.9% and −0.6% in the plane and −1.3% along its normal", "values": {"work_of_separation_J_per_m2": 4.98, "shortest_distance_across_A": 1.75, "contact_potential_eV": -0.54}, "standard_errors": {}, "definitions": {"work_of_separation_J_per_m2": "The energy to part the interface into two relaxed slabs, with the film still strained.", "shortest_distance_across_A": "The shortest distance between an atom of the substrate and one of the film.", "contact_potential_eV": "The film's work function less the substrate's, on the bare faces that join."}, "search": ["the learned potential PET-MAD, with D3's dispersion, relaxed 32 placings of 2 pairs of endings, and has a work of separation of 5.52 J/m² for this one", "RuO₂ ends, before relaxing and in one cell of its face, in O₂, Ru₂ at 0.8 Å, O₂ at 1.6 Å, O₂ at 2.6 Å", "V₂AlC ends, before relaxing and in one cell of its face, in V, C at 1.1 Å, V at 2.3 Å"], "other_endings": [], "bonding": "shortest distance across 1.75 Å (V–O, the film's atom first); contacts within 1.17 times their covalent radii and 0.7 Å of both atoms' shortest: V–O 17.5 per nm² at 1.75–2.15 Å, V–Ru 8.2 per nm² at 2.37–2.64 Å", "structure": {"cell_A": [[8.937, 5.444, 0.0], [-8.937, 5.444, 0.0], [0.0, 0.0, 38.4]], "symbols": "O O Ru Ru O O O O Ru Ru O O O O Ru Ru O O O O Ru Ru O O O O Ru Ru O O O O Ru Ru O O O O Ru Ru O O O O Ru Ru O O O O Ru Ru O O O O Ru Ru O O O O Ru Ru O O O O Ru Ru O O O O Ru Ru O O O O Ru Ru O O O O Ru Ru O O O O Ru Ru O O O O Ru Ru O O O O Ru Ru O O O O Ru Ru O O O O Ru Ru O O Al V C V Al V C V Al V C V Al V C V Al V C V Al V C V Al V C V Al V C V Al V C V Al V C V Al V C V Al V C V Al V C V Al V C V Al V C V Al V C V Al V C V Al V C V Al V C V Al V C V Al V C V Al V C V Al V C V Al V C V Al V C V Al V C V", "substrate_atoms": 120, "positions_from_the_learned_potential_A": [[-3.17, 5.89, 7.22], [-3.53, 8.61, 7.22], [-4.35, 7.12, 7.95], [6.59, 4.4, 7.95], [-1.33, 8.21, 8.7], [-0.9, 5.49, 8.7], [5.84, 4.21, 9.71], [-3.6, 6.93, 9.71], [4.45, 5.33, 10.47], [-2.21, 8.05, 10.47], [-1.37, 6.45, 11.26], [-0.86, 9.18, 11.26], [-3.1, 7.88, 12.24], [5.34, 5.16, 12.24], [4.47, 3.55, 13.02], [-2.23, 6.28, 13.02], [7.56, 4.68, 13.81], [-0.86, 7.4, 13.81], [-3.08, 6.12, 14.79], [5.34, 3.4, 14.8], [-4.47, 7.23, 15.58], [6.73, 4.52, 15.59], [-1.37, 8.38, 16.36], [-0.89, 5.65, 16.36], [5.91, 4.35, 17.39], [-3.61, 7.06, 17.38], [-4.35, 5.44, 18.2], [-2.3, 8.18, 18.21], [-1.53, 6.43, 19.07], [-0.89, 9.51, 19.16], [-7.64, 5.89, 7.22], [0.94, 3.17, 7.22], [0.12, 1.68, 7.95], [2.12, 4.4, 7.95], [3.14, 2.77, 8.7], [-5.37, 5.49, 8.7], [1.37, 4.21, 9.71], [0.86, 1.49, 9.71], [-0.02, 5.33, 10.47], [2.25, 2.61, 10.47], [-5.84, 6.45, 11.26], [3.61, 3.73, 11.26], [1.36, 2.43, 12.24], [0.87, 5.16, 12.24], [0.0, 3.55, 13.02], [-6.7, 6.28, 13.02], [3.1, 4.68, 13.81], [-5.32, 7.4, 13.81], [-7.57, 6.11, 14.78], [0.88, 3.39, 14.78], [-0.01, 1.79, 15.55], [2.25, 4.53, 15.58], [3.11, 2.93, 16.33], [-5.29, 5.62, 16.21], [1.43, 4.38, 17.38], [0.85, 1.67, 17.29], [0.13, 0.14, 18.18], [2.18, 2.73, 18.14], [-5.94, 6.46, 18.57], [3.68, 3.74, 18.96], [1.3, 5.89, 7.22], [0.94, 8.61, 7.22], [0.12, 7.12, 7.95], [-6.81, 4.4, 7.95], [3.14, 8.21, 8.7], [3.57, 5.49, 8.7], [1.37, 9.66, 9.71], [0.86, 6.93, 9.71], [-0.02, 10.78, 10.47], [2.25, 8.05, 10.47], [3.1, 6.45, 11.26], [-5.33, 3.73, 11.26], [1.36, 7.88, 12.24], [-8.07, 5.16, 12.24], [-0.0, 9.0, 13.02], [2.23, 6.28, 13.02], [-5.86, 4.66, 13.78], [3.61, 7.39, 13.79], [1.37, 6.13, 14.81], [0.84, 8.85, 14.8], [-0.02, 7.25, 15.6], [-6.68, 4.5, 15.58], [3.04, 8.3, 16.27], [3.61, 5.63, 16.35], [1.42, 9.83, 17.38], [0.75, 7.13, 17.43], [0.07, 5.44, 18.13], [2.12, 8.23, 18.24], [2.91, 6.41, 19.04], [-5.12, 3.67, 18.64], [5.76, 5.89, 7.22], [-3.53, 3.17, 7.22], [4.58, 7.12, 7.95], [-2.35, 4.4, 7.95], [-1.33, 2.77, 8.7], [8.04, 5.49, 8.7], [-3.1, 4.21, 9.71], [5.33, 6.93, 9.71], [-4.49, 5.33, 10.47], [-2.21, 2.61, 10.47], [-1.37, 1.01, 11.26], [-0.86, 3.73, 11.26], [-3.1, 2.43, 12.24], [-3.6, 5.16, 12.24], [-4.47, 3.55, 13.02], [6.7, 6.28, 13.02], [-1.37, 4.68, 13.8], [-0.86, 1.96, 13.79], [5.84, 6.12, 14.8], [-3.61, 3.39, 14.8], [4.43, 7.22, 15.58], [-2.22, 4.52, 15.57], [-1.32, 2.95, 16.3], [8.07, 5.65, 16.33], [-3.05, 4.35, 17.34], [5.27, 7.03, 17.36], [4.55, 5.39, 18.2], [-2.36, 2.71, 18.09], [-1.28, 1.27, 19.04], [-0.79, 3.71, 19.03], [5.45, 5.08, 31.18], [4.32, 6.34, 29.0], [5.92, 6.76, 27.9], [5.47, 5.08, 26.8], [4.34, 6.36, 24.66], [5.49, 5.1, 22.54], [5.95, 6.8, 21.42], [4.32, 6.35, 20.4], [2.7, 5.92, 31.18], [1.57, 7.17, 29.0], [3.17, 7.6, 27.9], [2.72, 5.92, 26.8], [1.59, 7.19, 24.66], [2.71, 5.92, 22.55], [3.17, 7.63, 21.5], [1.62, 7.15, 20.35], [3.39, 2.98, 31.18], [2.25, 4.24, 29.0], [3.86, 4.66, 27.9], [3.41, 2.99, 26.8], [2.28, 4.26, 24.66], [3.41, 2.99, 22.49], [3.85, 4.7, 21.46], [2.25, 4.21, 20.27], [-0.05, 6.75, 31.18], [-1.18, 8.01, 29.0], [0.42, 8.43, 27.9], [-0.03, 6.76, 26.8], [-1.16, 8.03, 24.66], [0.0, 6.75, 22.56], [0.4, 8.38, 21.46], [-1.26, 7.96, 20.38], [0.64, 3.82, 31.18], [-0.5, 5.08, 29.0], [1.11, 5.5, 27.9], [0.66, 3.83, 26.8], [-0.47, 5.1, 24.66], [0.69, 3.8, 22.52], [1.11, 5.46, 21.45], [-0.53, 5.12, 20.4], [1.33, 0.89, 31.18], [0.19, 2.15, 29.0], [1.8, 2.57, 27.9], [1.35, 0.9, 26.8], [0.22, 2.17, 24.66], [1.32, 0.88, 22.49], [1.79, 2.57, 21.4], [0.16, 2.17, 20.18], [-2.8, 7.59, 31.18], [5.0, 3.4, 29.0], [-2.32, 9.27, 27.9], [-2.78, 7.6, 26.8], [5.03, 3.42, 24.66], [-2.82, 7.6, 22.54], [-2.33, 9.24, 21.51], [5.01, 3.47, 20.31], [-2.11, 4.66, 31.18], [-3.25, 5.92, 29.0], [-1.64, 6.34, 27.9], [-2.09, 4.67, 26.8], [-3.22, 5.94, 24.66], [-2.11, 4.68, 22.58], [-1.64, 6.33, 21.6], [-3.19, 5.98, 20.23], [-1.42, 1.73, 31.18], [-2.56, 2.99, 29.0], [-0.95, 3.41, 27.9], [-1.4, 1.73, 26.8], [-2.53, 3.01, 24.66], [-1.38, 1.7, 22.51], [-0.92, 3.4, 21.55], [-2.45, 3.06, 20.33], [-0.73, 9.68, 31.18], [7.07, 5.5, 29.0], [-0.26, 0.48, 27.9], [-0.71, 9.69, 26.8], [7.09, 5.52, 24.66], [-0.71, 9.68, 22.54], [-0.27, 0.44, 21.41], [7.03, 5.41, 20.34], [-4.86, 5.5, 31.18], [-6.0, 6.75, 29.0], [-4.39, 7.18, 27.9], [-4.84, 5.5, 26.8], [-5.97, 6.77, 24.66], [-4.84, 5.53, 22.49], [-4.39, 7.18, 21.34], [-6.05, 6.71, 20.32], [-4.17, 2.56, 31.18], [-5.31, 3.82, 29.0], [-3.7, 4.25, 27.9], [-4.15, 2.57, 26.8], [-5.28, 3.84, 24.66], [-4.13, 2.59, 22.52], [-3.66, 4.27, 21.4], [-5.3, 3.85, 20.38], [2.02, 8.85, 31.18], [0.88, 10.1, 29.0], [-6.45, 5.08, 27.9], [2.04, 8.85, 26.8], [0.9, 10.12, 24.66], [2.01, 8.87, 22.53], [-6.49, 5.07, 21.39], [0.81, 9.98, 20.26]], "relaxed_positions_A": [[-3.17, 5.89, 7.22], [-3.53, 8.61, 7.22], [-4.35, 7.12, 7.95], [6.59, 4.4, 7.95], [-1.33, 8.21, 8.7], [-0.9, 5.49, 8.7], [5.84, 4.21, 9.71], [-3.6, 6.93, 9.71], [4.45, 5.33, 10.47], [-2.21, 8.05, 10.47], [-1.37, 6.45, 11.26], [-0.86, 9.18, 11.26], [-3.1, 7.88, 12.24], [5.34, 5.16, 12.24], [4.47, 3.55, 13.02], [-2.23, 6.28, 13.02], [7.57, 4.67, 13.81], [-0.87, 7.4, 13.82], [-3.09, 6.11, 14.79], [5.35, 3.4, 14.8], [-4.46, 7.24, 15.58], [6.72, 4.51, 15.6], [-1.35, 8.39, 16.39], [-0.9, 5.66, 16.37], [5.9, 4.35, 17.41], [-3.59, 7.07, 17.38], [-4.33, 5.46, 18.21], [-2.32, 8.19, 18.27], [-1.51, 6.44, 19.12], [-0.89, 9.54, 19.18], [-7.64, 5.89, 7.22], [0.94, 3.17, 7.22], [0.12, 1.68, 7.95], [2.12, 4.4, 7.95], [3.14, 2.77, 8.7], [-5.37, 5.49, 8.7], [1.37, 4.21, 9.71], [0.86, 1.49, 9.71], [-0.02, 5.33, 10.47], [2.25, 2.61, 10.47], [-5.84, 6.45, 11.26], [3.61, 3.73, 11.26], [1.36, 2.43, 12.24], [0.87, 5.16, 12.24], [0.0, 3.55, 13.02], [-6.7, 6.28, 13.02], [3.1, 4.68, 13.8], [-5.33, 7.39, 13.81], [-7.58, 6.1, 14.78], [0.88, 3.39, 14.78], [-0.01, 1.78, 15.55], [2.23, 4.52, 15.57], [3.11, 2.92, 16.33], [-5.31, 5.63, 16.25], [1.4, 4.37, 17.35], [0.86, 1.66, 17.29], [0.18, 0.14, 18.16], [2.14, 2.76, 18.15], [-5.93, 6.5, 18.62], [3.63, 3.79, 18.99], [1.3, 5.89, 7.22], [0.94, 8.61, 7.22], [0.12, 7.12, 7.95], [-6.81, 4.4, 7.95], [3.14, 8.21, 8.7], [3.57, 5.49, 8.7], [1.37, 9.66, 9.71], [0.86, 6.93, 9.71], [-0.02, 10.78, 10.47], [2.25, 8.05, 10.47], [3.1, 6.45, 11.26], [-5.33, 3.73, 11.26], [1.36, 7.88, 12.24], [-8.07, 5.16, 12.24], [0.0, 9.0, 13.02], [2.23, 6.28, 13.02], [-5.84, 4.66, 13.78], [3.6, 7.39, 13.78], [1.35, 6.12, 14.81], [0.86, 8.84, 14.8], [-0.02, 7.24, 15.61], [-6.68, 4.49, 15.57], [3.07, 8.31, 16.28], [3.59, 5.62, 16.35], [1.42, 9.82, 17.36], [0.77, 7.11, 17.44], [0.08, 5.45, 18.16], [2.09, 8.25, 18.22], [2.95, 6.5, 19.05], [-5.2, 3.75, 18.67], [5.76, 5.89, 7.22], [-3.53, 3.17, 7.22], [4.58, 7.12, 7.95], [-2.35, 4.4, 7.95], [-1.33, 2.77, 8.7], [8.04, 5.49, 8.7], [-3.1, 4.21, 9.71], [5.33, 6.93, 9.71], [-4.49, 5.33, 10.47], [-2.21, 2.61, 10.47], [-1.37, 1.01, 11.26], [-0.86, 3.73, 11.26], [-3.1, 2.43, 12.24], [-3.6, 5.16, 12.24], [-4.47, 3.55, 13.02], [6.7, 6.28, 13.02], [-1.36, 4.68, 13.81], [-0.87, 1.95, 13.79], [5.83, 6.11, 14.8], [-3.6, 3.38, 14.79], [4.44, 7.21, 15.56], [-2.22, 4.51, 15.58], [-1.32, 2.94, 16.32], [8.05, 5.64, 16.34], [-3.05, 4.33, 17.36], [5.28, 7.03, 17.34], [4.56, 5.42, 18.22], [-2.37, 2.68, 18.09], [-1.21, 1.28, 19.03], [-0.87, 3.74, 19.07], [5.48, 5.14, 31.25], [4.34, 6.39, 29.06], [5.95, 6.82, 27.96], [5.5, 5.14, 26.86], [4.37, 6.41, 24.73], [5.5, 5.16, 22.58], [5.97, 6.86, 21.45], [4.33, 6.39, 20.41], [2.73, 5.97, 31.25], [1.59, 7.23, 29.06], [3.2, 7.65, 27.96], [2.75, 5.98, 26.86], [1.62, 7.25, 24.73], [2.74, 5.98, 22.61], [3.19, 7.67, 21.55], [1.65, 7.19, 20.4], [3.42, 3.04, 31.25], [2.28, 4.3, 29.06], [3.89, 4.72, 27.96], [3.43, 3.05, 26.86], [2.3, 4.32, 24.73], [3.41, 3.05, 22.55], [3.87, 4.76, 21.5], [2.26, 4.23, 20.35], [-0.02, 6.81, 31.25], [-1.16, 8.07, 29.06], [0.45, 8.49, 27.96], [-0.0, 6.82, 26.86], [-1.13, 8.09, 24.73], [0.02, 6.8, 22.62], [0.42, 8.43, 21.51], [-1.22, 8.0, 20.44], [0.67, 3.88, 31.25], [-0.47, 5.14, 29.06], [1.14, 5.56, 27.96], [0.68, 3.89, 26.86], [-0.45, 5.16, 24.73], [0.7, 3.85, 22.6], [1.12, 5.52, 21.5], [-0.53, 5.16, 20.45], [1.35, 0.95, 31.25], [0.22, 2.21, 29.06], [1.82, 2.63, 27.96], [1.37, 0.95, 26.86], [0.24, 2.23, 24.73], [1.33, 0.93, 22.54], [1.79, 2.6, 21.45], [0.13, 2.26, 20.23], [-2.77, 7.65, 31.25], [5.03, 3.46, 29.06], [-2.3, 9.33, 27.96], [-2.75, 7.66, 26.86], [5.05, 3.48, 24.73], [-2.82, 7.68, 22.58], [-2.32, 9.29, 21.54], [5.0, 3.53, 20.32], [-2.08, 4.72, 31.25], [-3.22, 5.98, 29.06], [-1.61, 6.4, 27.96], [-2.07, 4.72, 26.86], [-3.2, 6.0, 24.73], [-2.1, 4.74, 22.66], [-1.63, 6.38, 21.66], [-3.16, 6.02, 20.3], [-1.4, 1.79, 31.25], [-2.53, 3.04, 29.06], [-0.93, 3.47, 27.96], [-1.38, 1.79, 26.86], [-2.51, 3.06, 24.73], [-1.37, 1.75, 22.57], [-0.92, 3.46, 21.61], [-2.44, 3.14, 20.41], [-0.71, 9.74, 31.25], [7.09, 5.56, 29.06], [-0.24, 0.53, 27.96], [-0.69, 9.75, 26.86], [7.12, 5.58, 24.73], [-0.71, 9.72, 22.6], [-0.26, 0.49, 21.45], [7.04, 5.48, 20.38], [-4.83, 5.55, 31.25], [-5.97, 6.81, 29.06], [-4.36, 7.24, 27.96], [-4.82, 5.56, 26.86], [-5.95, 6.83, 24.73], [-4.83, 5.57, 22.54], [-4.39, 7.24, 21.39], [-6.04, 6.76, 20.36], [-4.15, 2.62, 31.25], [-5.28, 3.88, 29.06], [-3.68, 4.3, 27.96], [-4.13, 2.63, 26.86], [-5.26, 3.9, 24.73], [-4.11, 2.64, 22.59], [-3.66, 4.33, 21.46], [-5.29, 3.87, 20.42], [2.04, 8.91, 31.25], [0.9, 10.16, 29.06], [-6.42, 5.14, 27.96], [2.06, 8.91, 26.86], [0.93, 10.18, 24.73], [2.04, 8.93, 22.58], [-6.47, 5.12, 21.43], [0.77, 10.02, 20.33]], "largest_force_eV_per_A": 0.04}, "run_times": ["structure search with the learned potential PET-MAD and D3 (224 atoms): 780 s on 16 vCPUs (AMD EPYC).", "r²SCAN+rVV10 relaxation of a slab in our DFT code, 3 runs (104 to 224 atoms): 155 to 1,221 s each on 16 vCPUs (Intel Xeon).", "r²SCAN+rVV10 single point of a slab in our DFT code (224 atoms): 362 s on 60 vCPUs (AMD EPYC).", "r²SCAN+rVV10 single point of a slab in our DFT code, 2 runs (104 to 120 atoms): 170 to 175 s each on 16 vCPUs (Intel Xeon)."]}